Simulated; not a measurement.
{"formula": "MgAg", "space_group": "Pm-3m", "property": "the elastic constants, and the bulk, shear and Young's moduli", "method": {"name": "small strains, starting from the crystal as relaxed in BLYP", "program": "our DFT code", "run_in": "BLYP", "as_run": ["Our DFT code strained the relaxed crystal, in BLYP."], "in_general": "The cell is strained slightly along each independent direction, its atoms are relaxed, and the elastic constants are read from the stresses, in the ground state's own method and magnetic order. The moduli are Hill's means for a dense polycrystal at 0 K. They say how a perfect crystal gives at first, and nothing of when it yields or breaks. Our DFT code, VASP or ABINIT gives the forces and stresses, and our own scripts fit the constants to them. Outside our DFT code they also relax the atoms, and they correct VASP's stress for its cutoff."}, "notes": ["Our DFT code strained the relaxed crystal, in BLYP."], "caution": "Some of these results are doubtful; see the notes after them.", "structure": {"cell": {"a": 3.379}, "sites": [["Mg", "1a", 0, 0, 0], ["Ag", "1b", 0.5, 0.5, 0.5]], "relaxed_in": "BLYP", "starting_structure": "a measured one from the Crystallography Open Database"}, "values": {"bulk_modulus_in_GPa": 57, "shear_modulus_in_GPa": 23, "Young's_modulus_in_GPa": 62}, "notes_on_the_results": {"notes": ["Elastic constants in GPa (atoms relaxed under strains of about 2%): C₁₁ = 72.3, C₁₂ = 49.2, C₄₄ = 37.4.", "A polycrystal, by Hill's mean: bulk modulus 56.9 GPa, shear modulus 23.4 GPa, Young's modulus 61.7 GPa, Poisson's ratio 0.32. The crystal is so anisotropic that the mean is only a rough guide, since Reuss's and Voigt's bounds put the shear modulus between 19.8 and 27.0 GPa."]}, "run_times": {"this_calculation": ["Our DFT code, BLYP relaxation in a fixed cell for the elastic constants, 2 runs (2 atoms, 24×24×24 k-mesh, 1 step): 4 to 5 s each on 16 vCPUs (AMD EPYC)."]}}